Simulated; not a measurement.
{"formula": "TaNb2Rh", "space_group": "P4_2/mmc", "property": "orbital make-up of the electronic states", "method": {"name": "r²SCAN, with Löwdin's projections of the states", "program": "our DFT code", "known_error": "In our tests on 61 crystals, our DFT code and VASP agreed within 0.05 eV on a centre and 1 point on a share nine times in ten, but another choice of orbitals often changes a share by 10 to 60% of itself, and typically moves a centre by 0.1 eV, or by 0.3 for an early metal's d and 0.7 for a metal's p."}, "notes": ["Our DFT code projects the states on free atoms' orbitals, made orthogonal by Löwdin's method, and our own script averages over energy, so counts and shares are approximate.", "A shell's centre is the mean energy of the middle 80% of its filled states, over all its element's atoms, and its marks are the means around their 10% and 90% points. Its count includes its share of the bonds, so a formally empty shell has one too.", "Energies are from the Fermi level, and states are counted down to −12 eV, or −17 for Ta 5d and Nb 4d. A shell may have gaps between its marks, so its centre is a mean and needn't be a level. Weight in a distant band can pull a mark far out, and the centre too.", "Densities of states are of both spins, and are converged to about 5%, except beside narrow peaks and in dips. Those at the Fermi level are averaged over about 0.1 eV, so beside a steep edge they take in its tail.", "The rest of the states lies in shells that aren't named, such as most elements' outer s, or in no orbital, as between the atoms. Most metals' empty p shells aren't projected on, so their neighbours' counts and shares take in part of that weight.", "These states are calculated without spin–orbit coupling, which would split Ta 5d."], "structure": {"cell": {"a": 5.126, "c": 5.183}, "sites": [["Ta", "2e", 0, 0, 0.25], ["Nb", "4k", 0.2492, 0.5, 0.5], ["Rh", "2c", 0, 0.5, 0]], "relaxed_in": "r²SCAN", "starting_structure": "a calculated one from the Open Quantum Materials Database"}, "values": {"filled_shells": {"Ta 5d": {"electrons_per_atom": 3.9, "centre_eV": -2.34, "lower_mark_eV": -4.5, "upper_mark_eV": -0.7}, "Nb 4d": {"electrons_per_atom": 4.2, "centre_eV": -2.34, "lower_mark_eV": -4.5, "upper_mark_eV": -0.7}, "Rh 4d": {"electrons_per_atom": 8.1, "centre_eV": -3.31, "lower_mark_eV": -4.5, "upper_mark_eV": -1.5}}, "states_at_the_fermi_level_per_eV_per_atom": 0.49, "mean_states_per_eV_per_atom_in_ranges_from_the_fermi_level": {"−1.5 to 0 eV": 0.91, "−0.3 to 0 eV": 0.53, "0 to 0.3 eV": 0.71, "0 to 1.5 eV": 0.94}, "shares_at_the_fermi_level_percent": {"Nb 4d": 52, "Ta 5d": 21, "Rh 4d": 18, "the rest": 9}, "states_at_the_fermi_level_per_eV_per_atom_of_its_element": {"Ta 5d": 0.42, "Nb 4d": 0.51, "Rh 4d": 0.36}}, "ground_state": {"method": "r²SCAN", "program": "our DFT code", "energy_above_hull_meV_per_atom": 0, "magnetic_order": "none"}, "notes_on_the_results": {"notes": ["Within 1.5 eV of the Fermi level the density of states, per eV and atom and averaged over about 0.1 eV, is highest (1.59) at +0.40 eV. It stays above half of that from +0.18 to +1.18 eV. Within 1.5 eV of the Fermi level it is lowest (0.47) at the upper end of that range."]}, "run_times": {"this_property": ["Our DFT code, r²SCAN single point with density of states (8 atoms, 7×7×7 k-mesh, 13×13×13 k-mesh for the density of states): 12 s on 16 vCPUs (AMD EPYC)."]}}